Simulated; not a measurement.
{"formula": "C12H12CoN2O6V2", "space_group": "P-1", "property": "electric field gradients and quadrupole couplings", "method": {"name": "r²SCAN+rVV10", "program": "dft", "known_error": "In our tests on 74 crystals, none a known magnet or with a U, 83 quadrupole couplings lay typically 10% from the measured ones, but small ones can be far off, and in four salts with nearly degenerate d orbitals Fe's Mössbauer splittings were mostly 1.6 to 3 times too large."}, "notes": ["The gradients are for atoms at rest. Vzz is the tensor's principal value of largest size. A coupling is the size of eQVzz/h, for the isotope's tabulated quadrupole moment Q (Stone, IAEA, INDC(NDS)-0833, 2021). A site's number counts its element's sites in the structure's order.", "The gradients are those of the magnetic state, whose order, uneven filling of the orbitals or slight distortion can give a site a gradient or an asymmetry that the structure's symmetry forbids. Where it makes a site's atoms differ, the largest is given. An NQR line leaves out the hyperfine field of that order, which would split it.", "Our tests had no ²H, and no ¹⁴N in a molecule. Where water or a CH₃, NH₃ or NH₄ group turns, a measured coupling is an average, and can be far smaller.", "The remaining notes are on the crystal's structure and ground state.", "Without a U, the gap in r²SCAN+rVV10 of a compound with moments on an open d shell can be several times too narrow.", "r²SCAN+rVV10 can choose the wrong magnetic order, or give one to a crystal that really has none."], "caution": "Some of these results are doubtful; see the notes after them.", "structure": {"cell": {"a": 8.235, "b": 8.358, "c": 10.983, "alpha": 93.42, "beta": 93.44, "gamma": 106}, "sites": [["N", "2i", 0.183, 0.4611, 0.2335], ["N", "2i", 0.1901, 0.2251, 0.8839], ["H", "2i", 0.0221, 0.2782, 0.6478], ["H", "2i", -0.004, 0.5584, 0.1618], ["H", "2i", 0.0383, 0.1194, 0.2848], ["H", "2i", 0.0377, 0.9476, 0.0961], ["H", "2i", 0.0384, 0.7055, 0.5981], ["H", "2i", 0.129, 0.9573, 0.4788], ["H", "2i", 0.2524, 0.7229, 0.6418], ["H", "2i", 0.3413, 0.9749, 0.5213], ["H", "2i", 0.3636, 0.3717, 0.323], ["H", "2i", 0.3657, 0.5356, 0.521], ["H", "2i", 0.4195, 0.3831, 0.8481], ["H", "2i", 0.4422, 0.2209, 0.655], ["Co", "2i", 0.1884, 0.3455, 0.0611], ["V", "2i", 0.2629, 0.7423, 0.9865], ["V", "2i", 0.4237, 0.0792, 0.1818], ["C", "2i", 0.0661, 0.0867, 0.8459], ["C", "2i", 0.0672, 0.9908, 0.7392], ["C", "2i", 0.0677, 0.6485, 0.35], ["C", "2i", 0.0766, 0.5567, 0.2432], ["C", "2i", 0.1673, 0.7461, 0.5693], ["C", "2i", 0.1736, 0.6456, 0.4533], ["C", "2i", 0.2035, 0.0361, 0.6668], ["C", "2i", 0.2141, 0.9339, 0.5522], ["C", "2i", 0.2832, 0.4543, 0.3329], ["C", "2i", 0.2823, 0.5445, 0.443], ["C", "2i", 0.3205, 0.2714, 0.8141], ["C", "2i", 0.3316, 0.181, 0.7063], ["O", "2i", 0.0563, 0.72, 0.9645], ["O", "2i", 0.2962, 0.5552, -0.0054], ["O", "2i", 0.3031, 0.1898, 0.1204], ["O", "2i", 0.3415, 0.8629, 0.1263], ["O", "2i", 0.3648, 0.8436, 0.8638], ["O", "2i", 0.4281, 0.1022, 0.3288]], "relaxed_in": "r²SCAN+rVV10", "starting_structure": "a measured one from the Crystallography Open Database"}, "values": {"sites": {"N1": {"Vzz_1e21_V_per_m2": -6.64, "asymmetry": 0.13, "isotope": "14N", "quadrupole_coupling_size_MHz": 3.28, "highest_NQR_line_MHz": 2.57}, "N2": {"Vzz_1e21_V_per_m2": -6.99, "asymmetry": 0.2, "isotope": "14N", "quadrupole_coupling_size_MHz": 3.45, "highest_NQR_line_MHz": 2.76}, "H1": {"Vzz_1e21_V_per_m2": 2.85, "asymmetry": 0.07, "isotope": "2H", "quadrupole_coupling_size_MHz": 0.197, "highest_NQR_line_MHz": 0.151}, "H2": {"Vzz_1e21_V_per_m2": 2.76, "asymmetry": 0.08, "isotope": "2H", "quadrupole_coupling_size_MHz": 0.191, "highest_NQR_line_MHz": 0.147}, "H3": {"Vzz_1e21_V_per_m2": 2.88, "asymmetry": 0.07, "isotope": "2H", "quadrupole_coupling_size_MHz": 0.199, "highest_NQR_line_MHz": 0.152}, "H4": {"Vzz_1e21_V_per_m2": 2.81, "asymmetry": 0.06, "isotope": "2H", "quadrupole_coupling_size_MHz": 0.194, "highest_NQR_line_MHz": 0.149}, "H5": {"Vzz_1e21_V_per_m2": 2.74, "asymmetry": 0.03, "isotope": "2H", "quadrupole_coupling_size_MHz": 0.19, "highest_NQR_line_MHz": 0.144}, "H6": {"Vzz_1e21_V_per_m2": 2.71, "asymmetry": 0.04, "isotope": "2H", "quadrupole_coupling_size_MHz": 0.187, "highest_NQR_line_MHz": 0.143}, "H7": {"Vzz_1e21_V_per_m2": 2.72, "asymmetry": 0.04, "isotope": "2H", "quadrupole_coupling_size_MHz": 0.188, "highest_NQR_line_MHz": 0.143}, "H8": {"Vzz_1e21_V_per_m2": 2.71, "asymmetry": 0.07, "isotope": "2H", "quadrupole_coupling_size_MHz": 0.187, "highest_NQR_line_MHz": 0.144}, "H9": {"Vzz_1e21_V_per_m2": 2.72, "asymmetry": 0.08, "isotope": "2H", "quadrupole_coupling_size_MHz": 0.188, "highest_NQR_line_MHz": 0.144}, "H10": {"Vzz_1e21_V_per_m2": 2.88, "asymmetry": 0.07, "isotope": "2H", "quadrupole_coupling_size_MHz": 0.199, "highest_NQR_line_MHz": 0.153}, "H11": {"Vzz_1e21_V_per_m2": 2.78, "asymmetry": 0.07, "isotope": "2H", "quadrupole_coupling_size_MHz": 0.192, "highest_NQR_line_MHz": 0.148}, "H12": {"Vzz_1e21_V_per_m2": 2.85, "asymmetry": 0.07, "isotope": "2H", "quadrupole_coupling_size_MHz": 0.197, "highest_NQR_line_MHz": 0.151}, "Co": {"Vzz_1e21_V_per_m2": -14.8, "asymmetry": 0.17, "isotope": "59Co", "quadrupole_coupling_size_MHz": 151, "highest_NQR_line_MHz": 32.2}, "V1": {"Vzz_1e21_V_per_m2": -1.95, "asymmetry": 0.41, "Vzz_axis": "at 39° to its shortest bond (to O)", "isotope": "51V", "quadrupole_coupling_size_MHz": 2.46, "highest_NQR_line_MHz": 0.517}, "V2": {"Vzz_1e21_V_per_m2": -4.0, "asymmetry": 0.57, "Vzz_axis": "at 18° to its shortest bond (to O)", "isotope": "51V", "quadrupole_coupling_size_MHz": 5.04, "highest_NQR_line_MHz": 1.04}, "C1": {"Vzz_1e21_V_per_m2": 3.15, "asymmetry": 0.8}, "C2": {"Vzz_1e21_V_per_m2": 2.71, "asymmetry": 0.11}, "C3": {"Vzz_1e21_V_per_m2": 2.81, "asymmetry": 0.09}, "C4": {"Vzz_1e21_V_per_m2": 3.13, "asymmetry": 0.82}, "C5": {"Vzz_1e21_V_per_m2": -1.0, "asymmetry": 0.67}, "C6": {"Vzz_1e21_V_per_m2": 4.07, "asymmetry": 0.11}, "C7": {"Vzz_1e21_V_per_m2": 3.88, "asymmetry": 0.16}, "C8": {"Vzz_1e21_V_per_m2": -1.12, "asymmetry": 0.75}, "C9": {"Vzz_1e21_V_per_m2": 3.08, "asymmetry": 0.83}, "C10": {"Vzz_1e21_V_per_m2": 2.63, "asymmetry": 0.17}, "C11": {"Vzz_1e21_V_per_m2": 3.09, "asymmetry": 0.76}, "C12": {"Vzz_1e21_V_per_m2": 2.72, "asymmetry": 0.1}, "O1": {"Vzz_1e21_V_per_m2": 3.07, "asymmetry": 0.44, "isotope": "17O", "quadrupole_coupling_size_MHz": 1.9, "highest_NQR_line_MHz": 0.551}, "O2": {"Vzz_1e21_V_per_m2": 2.47, "asymmetry": 0.59, "isotope": "17O", "quadrupole_coupling_size_MHz": 1.53, "highest_NQR_line_MHz": 0.433}, "O3": {"Vzz_1e21_V_per_m2": -5.02, "asymmetry": 0.34, "isotope": "17O", "quadrupole_coupling_size_MHz": 3.1, "highest_NQR_line_MHz": 0.911}, "O4": {"Vzz_1e21_V_per_m2": 3.86, "asymmetry": 0.38, "isotope": "17O", "quadrupole_coupling_size_MHz": 2.39, "highest_NQR_line_MHz": 0.698}, "O5": {"Vzz_1e21_V_per_m2": 3.65, "asymmetry": 0.45, "isotope": "17O", "quadrupole_coupling_size_MHz": 2.26, "highest_NQR_line_MHz": 0.653}, "O6": {"Vzz_1e21_V_per_m2": -2.56, "asymmetry": 0.61, "isotope": "17O", "quadrupole_coupling_size_MHz": 1.59, "highest_NQR_line_MHz": 0.448}}}, "ground_state": {"method": "r²SCAN+rVV10", "program": "dft", "energy_above_hull_meV_per_atom": 154, "magnetic_order": "antiferromagnetic"}, "notes_on_the_results": {"notes": ["By Löwdin's projections, V1's d orbitals hold 3.27 electrons, and dxy + dx²−y² − (dxz + dyz)/2 − dz² is −0.12, with z along the axis of Vzz; V2's d orbitals hold 3.29 electrons, and dxy + dx²−y² − (dxz + dyz)/2 − dz² is −0.25, with z along the axis of Vzz. These counts move charge from anions to cations, so they compare only between sites with like neighbours, and to about 0.03 electron. A positive imbalance makes Vzz more positive, but uneven p orbitals, which aren't counted, often outweigh it.", "Where the asymmetry is near 1, Vzz's sign and axis say little.", "The remaining notes are on the crystal's structure and ground state.", "Its volume ends 5% smaller than in the measured structure from which it began."]}, "run_times": {"this_property": ["r²SCAN+rVV10 single point with electric field gradients (70 atoms, 60 k-points, spin-polarised): 6.8 min on 16 vCPUs (AMD EPYC).", "r²SCAN+rVV10 single point (70 atoms, 60 k-points, spin-polarised): 8.1 min on 16 vCPUs (AMD EPYC).", "Together these used 4.0 vCPU-hours."]}}